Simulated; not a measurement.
{"defect": "a vacancy of O", "passivant": "Cl", "place": "0.0 Å into the amorphous HfO₂ from interface 1, amorphous In₂O₃ under amorphous HfO₂", "stack": "amorphous HfO₂ on amorphous In₂O₃", "series": ["the passivants of one O vacancy (at O113, a vacancy of O) in a stack of amorphous HfO₂ on amorphous In₂O₃, by the passivant", "Cl at the O vacancy of amorphous HfO₂ in a stack of amorphous HfO₂ on amorphous In₂O₃, by its depth at interface 1, amorphous In₂O₃ under amorphous HfO₂"], "model": "The clean cell has 250 atoms and is 11.0 × 11.0 Å in the plane. It repeats 14 Å of amorphous In₂O₃ and 12 Å of amorphous HfO₂, with no vacuum. The periodic stack has 14 Å of amorphous In₂O₃ and 12 Å of amorphous HfO₂, with two abrupt interfaces and no hydrogen. Both glasses were melted and quenched together, with walls to keep their cations from mixing, on the learned potential NEP89, and then annealed on the learned potential PET-MAD, while a restraint kept the layers from polarising along the normal. This one was chosen from 8 that r²SCAN relaxed, by their energies, gaps, built-in fields and odd coordinations. r²SCAN aged it by keeping whichever of 420 local disturbances lowered it without ordering the glass further, and relaxed its atoms and its period at a fixed area. It is one model of many possible local structures.", "method": "Plane-wave PAW DFT in our DFT code, with waves that fade out about a cutoff of 510 eV and end at 561, the one k-point (¼, ¼, ¼) and 0.01 eV of Gaussian smearing. The meta-GGA r²SCAN and the screened hybrid HSE06 each relaxed all the atoms, at a fixed lattice. The learned potential PET-MAD, which knows no charge, relaxed 40 starts of the bare defect and 44 with the passivant, and proposed their forms. Rough neutral single points, and then the relaxed states' orbitals, suggested which charges could be stable with the Fermi level between about -0.3 and 3.6 eV on HSE06's scale below. No charge past ±4 was tried, nor past ±2 in a cell that differs from the clean one only by an O atom or an added H. r²SCAN relaxed the likeliest forms, and any that were built by rule, with the charge +2 or 0 when bare and +1 or 0 with the passivant. In each charge that the bare defect or the passivated one held, it also relaxed any new form among the lowest two that another learned potential found from those forms and 32 or more distortions. For the bare and the passivated defect that search had two rounds, whose starts and forms are counted together, repeats included. The second had more and other distortions, and handed up to twice as many forms to r²SCAN. HSE06 relaxed the lowest of them, and further starts. Each charge's lowest state was then solved again with a free spin and a search for lower electronic states. A charge counts only if it stays at the defect, and its periodic images are removed by this study's own solution of Komsa and Pasquarello's model for layered dielectrics. The single points are only of the charges that HSE06 holds. So small a cell can't show a shallow level. A layer's band edges are calculated apart, in the same functional on a k-mesh, and lined up by the potential at its inner atoms. They are the bulk material's, and lack a thin layer's confinement, though a monolayer's are those of the lone sheet. A crystal's have r²SCAN's shift from spin–orbit coupling, which nothing else has, and a glass's lie in the tails of its bands. No energy has vibrations or temperature.", "known_errors": "Against 10 measured activation energies of H₂'s reaction with dangling bonds and of the H's loss, with zero-point terms, HSE06 was 0.35 eV off on average (16% of their size). That missed our marks, but beat predicting no change between like cases. The others' mean misses were: HISS 0.36 eV (17%), r²SCAN 0.39 eV (18%). At the Si and Ge of a channel, its barriers counted from H₂ in the gas were on average 0.33 eV too low (21%), and its energies to free an H atom 0.48 eV too high (18%). Some of the measured barriers count from H₂ dissolved in the oxide, which could move that first error by 0.1 eV (6%) either way. Those are all in Si, SiGe, SiC or SiO₂, and no other material's, passivant's or step's energy was checked. r²SCAN's anharmonic X–H stretches were on average 2.6% from 12 measured ones, some of them on free surfaces. That failed our check, as it did no better between like cases than predicting no change. Against 10 measured levels of dangling bonds at Si and SiC under SiO₂, HSE06 was 0.58 eV off on average (28% of the gap). That failed our check, as it did no better between like cases than predicting no change. On Si its +1/0 levels were on average 0.31 eV too low (28%), and its 0/−1 levels 0.13 eV too high (12%). On SiC those of a C adatom over a second-layer C, which may not be the measured centre, were 2.01 eV too high (62%). Against 46 measured levels of main-group defects in bulk crystals, placed in the middle of such stacks' channels, HSE06 gave a value for 43, and was 0.13 eV off on average (7% of the gap). That missed our marks, but beat predicting no change between like cases. Against 24 measured levels of transition metals placed likewise, HSE06 was 0.18 eV off on average (13% of the gap). That passed our check. Against 9 measured levels in insulators, which are less surely assigned, HSE06 gave a value for 7, and was 0.54 eV off on average (8% of the insulator's calculated gap), mostly too low. That missed our marks, but beat predicting no change between like cases. Against 36 measured valence offsets at insulators, HSE06 was 0.73 eV off on average (36% of their size), mostly too low. That missed our marks, but beat predicting no change between like cases. HSE06's isotropic hyperfine couplings were a median of 22% from 9 measured ones. That missed our marks, but beat predicting no change between like cases. A 4×4 k-mesh moved r²SCAN's formation energies of seven defects by up to 0.03 eV (about 1%) in a stack on Si that is 12 Å wide, and a Si vacancy's by 0.18 eV (about 5%) in one of 11 Å. The search for forms had one round unless the method says two, and it can miss a lower one, above all in a glass. After one round, a harder search put some charge over 0.1 eV lower in r²SCAN in 18 of 70 random defects, by 0.55 eV on average (19% of those formation energies) and up to 1.3. After two, a third round did so in 8 of 50 others, by 0.47 eV on average (23% of those formation energies) and up to 1.0. A state with fewer than two unpaired electrons had our DFT code's light search for lower electronic states, and its standard one lowered none of 180 such states. In 139 defects, VASP's r²SCAN levels on the same structures differed by 0.02 eV on average (0.8% of the first layer's HSE06 gap). In 73 cases drawn at random, a wider search from another seed found a passivated form over 0.1 eV lower in r²SCAN for 21, by up to 3.44 eV (74% of its binding energy). In 69 cases, VASP's r²SCAN binding energy on the same structures differed by 0.03 eV on average (0.5%).", "notes": ["Bare: No vacancy was annealed. An ionic glass can close up around an ionised one, so charge +2 may reach lower forms, which would raise its levels. In two bulk cells of amorphous IGZO, anneals gained 0.5 to 0.9 eV, though much of that may have been the glass's own ageing.", "Bare: None of the other charges that were tried gave HSE06 a deep level in that range. This cell can't show a shallow level.", "Bare: The defect may have further levels in its own layer's wider gap, since a charge whose orbital lies in the bands of amorphous In₂O₃ can't be kept on it here.", "With the passivant: In charge +1 the atoms ended in different forms in HSE06 and r²SCAN, so part of their difference is one of structure.", "With the passivant: Other charges were tried only in r²SCAN, which gave none that HSE06 took up. This cell can't show a shallow level."], "conventions": "Edges, levels and orbitals count from each functional's own valence edge of amorphous In₂O₃, where that layer comes nearest to the bare defect. A built-in field makes that edge vary with depth, which moves any energy that changes the charge. A binding energy is what it takes to remove the passivant, and a reaction energy is negative where passivation gives energy off. An energy at an edge or at mid-gap has the Fermi level there in amorphous In₂O₃, and each defect in its lowest held charge. Atoms keep their numbers in the clean stack, added ones follow those, and z runs across the layers. Each near atom is at its periodic image nearest the defect, so a bond may cross the cell's edge. An IAO charge is an atom's charge in our DFT code's intrinsic atomic orbitals.", "band_edges_eV": {"HSE06": {"amorphous In₂O₃": {"valence": 0.0, "conduction": 2.04}, "amorphous HfO₂": {"valence": -0.3, "conduction": 5.26}}, "HISS": {"amorphous In₂O₃": {"valence": 0.0, "conduction": 2.96}, "amorphous HfO₂": {"valence": -0.32, "conduction": 6.04}}, "TASK": {"amorphous In₂O₃": {"valence": 0.0, "conduction": 2.02}, "amorphous HfO₂": {"valence": -0.3, "conduction": 5.02}}, "r²SCAN": {"amorphous In₂O₃": {"valence": 0.0, "conduction": 1.12}, "amorphous HfO₂": {"valence": -0.3, "conduction": 4.15}}}, "binding_energy_eV": {"against a free Cl atom": {"at mid-gap": {"r²SCAN": 1.49}, "at the conduction edge": {"HSE06": 1.98, "HISS": 2.52, "r²SCAN": 2.05}}}, "effect on the gap of amorphous In₂O₃": {"bare, it has the charge +2 across the gap, as a fixed charge or an ionised donor; with the passivant, it has the charge +1 across the gap, as a fixed charge or an ionised donor": ["HSE06", "HISS", "r²SCAN"]}, "lowest_held_charges_as_the_Fermi_level_rises_through_that_gap": {"bare": {"HSE06": ["+2"], "HISS": ["+2"], "TASK": ["+2"], "r²SCAN": ["+2"]}, "passivated": {"HSE06": ["+1"], "HISS": ["+1"], "r²SCAN": ["+1"]}}, "charge_transition_levels_eV": {"bare": "No deep level was found.", "passivated": "No deep level was found."}, "agreement_of_the_functionals": {"spread_of_the_binding_energy_at_mid-gap": "0.53 eV, or 55% of HSE06's binding energy", "all_give_the_reaction_with_the_elements_one_sign": false, "all_give_one_effect_on_the_gap": true}, "bare_at_mid-gap_in_HSE06": [{"charge": "+2", "net_spin_moment_mu_B": 0, "atoms": [{"atom": "Hf156", "bonds_angstrom": {"O235": 1.922, "O126": 2.054, "O203": 2.06, "O55": 2.062, "O243": 2.064}, "iao_charge": 1.52, "iao_charge_in_the_clean_stack": 1.53}, {"atom": "Hf139", "bonds_angstrom": {"O197": 2.011, "O107": 2.041, "O243": 2.085, "O224": 2.11, "O237": 2.112, "O250": 2.603}, "iao_charge": 1.62, "iao_charge_in_the_clean_stack": 1.65}, {"atom": "In21", "bonds_angstrom": {"O220": 2.068, "O104": 2.074, "O225": 2.087, "O130": 2.14, "O89": 2.177}, "iao_charge": 1.2, "iao_charge_in_the_clean_stack": 1.2}, {"atom": "Hf142", "bonds_angstrom": {"O89": 1.994, "O116": 2.03, "O245": 2.095, "O55": 2.145, "O250": 2.145, "O231": 2.214}, "iao_charge": 1.54, "iao_charge_in_the_clean_stack": 1.6}, {"atom": "In2", "bonds_angstrom": {"O54": 2.101, "O67": 2.116, "O223": 2.131, "O73": 2.256, "O216": 2.326, "O122": 2.351}, "iao_charge": 1.26, "iao_charge_in_the_clean_stack": 1.25}, {"atom": "O79", "bonds_angstrom": {"In8": 2.098, "In48": 2.108, "In4": 2.143}, "bond_angles_degrees": [100.9, 104.1, 128.0], "iao_charge": -0.82, "iao_charge_in_the_clean_stack": -0.79}, {"atom": "In8", "bonds_angstrom": {"O57": 2.088, "O79": 2.098, "O112": 2.227, "O64": 2.355, "O96": 2.373, "O115": 2.393}, "iao_charge": 1.24, "iao_charge_in_the_clean_stack": 1.21}, {"atom": "O239", "bonds_angstrom": {"In11": 2.055, "In44": 2.135, "In5": 2.144}, "bond_angles_degrees": [95.6, 117.2, 122.5], "iao_charge": -0.84, "iao_charge_in_the_clean_stack": -0.82}], "distances_across_the_defect_angstrom": {"Hf156–Hf142": 3.42, "Hf156–Hf139": 3.92, "In21–Hf142": 3.94, "Hf156–In21": 4.05, "Hf139–Hf142": 4.11, "Hf139–In21": 4.28}, "new_bonds_angstrom": {"In2–O216": 2.33, "In8–O64": 2.36, "In13–O174": 2.42, "In17–O57": 2.35, "In38–O126": 2.24, "In38–O225": 2.36, "Hf139–O250": 2.6}, "broken_bonds_angstrom": {"In2–O79": 3.05, "In8–O239": 2.99, "In17–O126": 2.84, "In46–O225": 3.38}, "largest_move_of_a_host_atom_angstrom": {"within 5 Å": 0.64, "beyond": 0.65}, "included_correction_for_periodic_images_eV": 0.14}], "passivated_in_HSE06": [{"charge": "+1", "net_spin_moment_mu_B": 0, "atoms": [{"atom": "Cl251", "bonds_angstrom": {"In21": 2.501, "Hf139": 2.512, "Hf156": 2.54, "Hf142": 2.854}, "bond_angles_degrees": [82.3, 98.7, 100.8, 107.4, 123.2, 132.1], "iao_charge": -0.11}, {"atom": "In2", "bonds_angstrom": {"O54": 2.102, "O67": 2.12, "O223": 2.135, "O73": 2.253, "O122": 2.329, "O216": 2.36}, "iao_charge": 1.26, "iao_charge_in_the_clean_stack": 1.25}, {"atom": "O79", "bonds_angstrom": {"In8": 2.102, "In48": 2.111, "In4": 2.143}, "bond_angles_degrees": [100.0, 104.9, 126.5], "iao_charge": -0.82, "iao_charge_in_the_clean_stack": -0.79}, {"atom": "In8", "bonds_angstrom": {"O57": 2.081, "O79": 2.102, "O112": 2.212, "O96": 2.348, "O64": 2.359, "O115": 2.399}, "iao_charge": 1.23, "iao_charge_in_the_clean_stack": 1.21}, {"atom": "O239", "bonds_angstrom": {"In11": 2.049, "In44": 2.124, "In5": 2.148}, "bond_angles_degrees": [96.4, 117.0, 121.5], "iao_charge": -0.84, "iao_charge_in_the_clean_stack": -0.82}, {"atom": "In21", "bonds_angstrom": {"O104": 2.04, "O225": 2.08, "O220": 2.103, "O130": 2.15, "Cl251": 2.501}, "iao_charge": 1.15, "iao_charge_in_the_clean_stack": 1.2}, {"atom": "O89", "bonds_angstrom": {"Hf142": 1.953, "In38": 2.034}, "bond_angles_degrees": [124.6], "iao_charge": -0.8, "iao_charge_in_the_clean_stack": -0.8}, {"atom": "In46", "bonds_angstrom": {"O120": 2.071, "O97": 2.074, "O64": 2.092, "O57": 2.103, "O226": 2.115}, "iao_charge": 1.22, "iao_charge_in_the_clean_stack": 1.23}], "new_bonds_angstrom": {"In2–O216": 2.36, "In8–O64": 2.36, "In13–O174": 2.48, "In17–O57": 2.5, "In21–Cl251": 2.5, "In38–O225": 2.36, "Hf139–Cl251": 2.51, "Hf142–Cl251": 2.85, "Hf156–Cl251": 2.54}, "broken_bonds_angstrom": {"In2–O79": 2.99, "In8–O239": 3.04, "In21–O89": 2.74, "In46–O225": 3.39}, "largest_move_of_a_host_atom_angstrom": {"within 5 Å": 0.66, "beyond": 0.63}, "included_correction_for_periodic_images_eV": 0.01, "near_atoms_angstrom": {"Cl251": [0.0, 0.0, 0.0], "In21": [-0.24, -0.75, -2.37], "Hf139": [0.75, 2.18, 1.01], "Hf156": [-1.53, -0.78, 1.87], "O243": [-0.46, 0.99, 2.45], "O89": [0.82, -2.58, -0.62], "Hf142": [1.69, -2.05, 1.05], "O130": [1.86, -0.33, -2.24], "O250": [2.85, -0.26, 0.74], "O220": [-0.26, 1.32, -2.74], "O237": [-0.66, 3.03, -0.28], "O55": [-0.21, -2.3, 2.22], "O203": [-3.1, 0.14, 0.92], "O107": [1.99, 2.52, -0.62], "O126": [-2.23, -2.34, 0.64], "O225": [-1.86, -1.98, -1.9], "In3": [-1.79, 2.43, -1.91], "In38": [-0.83, -3.76, -0.74], "O120": [-3.18, 0.84, -2.34], "O104": [0.25, -2.0, -3.91], "In44": [2.26, -1.88, -3.63], "O112": [4.07, -1.91, -2.48], "In46": [-3.29, 0.02, -4.24], "O57": [-4.15, -1.63, -3.25], "O226": [-2.33, 1.49, -5.4], "O239": [2.68, -3.92, -4.06], "O97": [-2.37, -1.16, -5.67], "O96": [3.35, -1.03, -5.2], "In5": [1.71, -5.39, -2.83], "In8": [5.19, -2.23, -4.36], "O64": [-5.05, -0.22, -5.34], "O115": [-5.43, -4.28, -3.17], "In11": [2.19, -4.76, -5.86], "In48": [-4.08, -1.37, -6.95], "O79": [-5.02, -3.07, -6.11], "In4": [-3.54, -4.62, -6.22], "O73": [2.48, -1.13, -8.42], "O223": [2.82, -3.76, -7.58], "O67": [5.34, -0.69, -8.14], "In2": [4.28, -2.49, -8.49], "O122": [-4.44, -2.77, -8.89], "O54": [4.37, -4.21, -9.7], "O216": [4.35, -1.55, -10.65]}}], "higher_forms_with_the_passivant": {"charge +1": {"r²SCAN": [{"eV_higher": 0.73, "net_spin_moment_mu_B": 0, "new_bonds_angstrom": {"In2–O216": 2.36, "In8–O64": 2.37, "In13–O174": 2.38, "In17–O57": 2.43, "In21–Cl251": 2.66, "In38–O225": 2.34, "O68–Hf139": 2.06, "Hf139–Cl251": 2.68, "Hf142–Cl251": 2.9, "Hf156–Cl251": 2.61}, "broken_bonds_angstrom": {"In2–O79": 2.94, "In8–O239": 3.02, "In46–O225": 3.37, "O68–Hf153": 3.41, "Hf139–O243": 3.53}}]}}, "charges_tried_and_not_held_with_the_passivant": {"r²SCAN": {"0": "an electron lay in the stack's own empty states, wholly or in part"}}, "run_times": ["r²SCAN relaxation in our DFT code, 14 runs (249 to 250 atoms): 114 to 767 s each on 16 vCPUs (AMD EPYC, Intel Xeon).", "search of the defect's forms with the learned potential PET-MAD, 4 runs (249 to 250 atoms): 157 to 718 s each on 16 vCPUs (AMD EPYC, Intel Xeon).", "r²SCAN single point with a search for lower states in our DFT code, 3 runs (249 to 250 atoms): 163 to 297 s each on 32 vCPUs (AMD EPYC, Intel Xeon).", "r²SCAN rough single points on the proposed forms in our DFT code, 6 runs (249 to 250 atoms): 85 to 190 s each on 16 vCPUs (AMD EPYC, Intel Xeon).", "relaxations with a learned potential, and not DFT, 4 runs (249 to 250 atoms): 7 to 12 s each on one shared H100.", "HSE06 relaxation in our DFT code, 3 runs (249 to 250 atoms): 19 to 41 s each on one H200.", "HSE06 single point with a search for lower states in our DFT code, 2 runs (249 to 250 atoms): 55 s each on one H200.", "HISS single point with a search for lower states in our DFT code, 2 runs (249 to 250 atoms): 71 to 83 s each on one H200.", "TASK single point with a search for lower states in our DFT code, 2 runs (249 to 250 atoms): 154 to 264 s each on 32 vCPUs (AMD EPYC, Intel Xeon).", "HSE06 relaxation in our DFT code (250 atoms): 914 s on 32 vCPUs (AMD EPYC 9755).", "HSE06 single point with a search for lower states in our DFT code (250 atoms): 67 s on one H100.", "HISS single point with a search for lower states in our DFT code (250 atoms): 83 s on one H100.", "r²SCAN relaxation in our DFT code (250 atoms): 20 s on one H100."]}